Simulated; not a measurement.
{"formula": "YZr4Rh5", "space_group": "P4/mmm", "property": "plasma frequency and Fermi velocity", "method": {"name": "r²SCAN", "program": "The DFT code and BoltzTraP2 26.3.1", "known_error": "In our tests on 28 metals, its plasma frequencies missed the measured ones by 13% in the median and were mostly too high, most of all in the magnets Fe and FeSn, at 1.7 and 2.6 times the measured."}, "notes": ["BoltzTraP2 interpolated the bands from 5046 irreducible k-points. The sums over the Fermi surface are at 300 K, without spin–orbit coupling. The plasma frequency is Drude's, unscreened. All electrons are taken to have one mean free path λ, which isn't calculated. Correlations that make electrons heavier are left out."], "values": {"plasma_frequency_eV": 4.7, "rms_fermi_velocity_1e5_m_per_s": 4.57, "resistivity_times_mean_free_path_1e-16_ohm_m2": 10.7, "lowest_plasma_frequency_eV": 2.77, "highest_plasma_frequency_eV": 5.41, "resistivity_times_mean_free_path_along_best_axis_1e-16_ohm_m2": 8.25, "resistivity_times_mean_free_path_along_worst_axis_1e-16_ohm_m2": 27.3}, "structure": {"cell": {"a": 3.28, "c": 16.949}, "sites": [["Y", "1a", 0, 0, 0], ["Zr", "2g", 0, 0, 0.2078], ["Zr", "2g", 0, 0, 0.4036], ["Rh", "1d", 0.5, 0.5, 0.5], ["Rh", "2h", 0.5, 0.5, 0.1208], ["Rh", "2h", 0.5, 0.5, 0.3084]], "relaxed_in": "r²SCAN", "starting_structure": "a calculated one from the Alexandria database"}, "ground_state": {"method": "r²SCAN", "program": "dft", "energy_above_hull_meV_per_atom": 45, "magnetic_order": "none"}, "notes_on_the_results": {"notes": ["The plasma frequency is 5.41 eV in the ab plane and 2.77 along c, with a root mean square of 4.70. On their own k-mesh, these sums have 0.74 states per eV and atom at the Fermi level.", "The resistivity times λ is 8.25 × 10⁻¹⁶ Ω m² in the ab plane and 27.3 along c, with a harmonic mean of 10.7."]}, "run_times": {"this_property": ["r²SCAN single point with band energies (10 atoms, 288 k-points, bands at 56 k-points): 20 s on 4 vCPUs (AMD EPYC).", "r²SCAN single point with band energies, 15 runs (10 atoms, 288 k-points): from 12 s (bands at 128 k-points) to 31 s (bands at 945 k-points) on 16 vCPUs (AMD EPYC), summing to 5.9 min.", "BoltzTraP2, band interpolation and Boltzmann transport, 5 runs (10 atoms, 10 bands): from 5 s (56 irreducible k-points) to 29 s (1,890 irreducible k-points) on 4 vCPUs (AMD EPYC), summing to 55 s.", "BoltzTraP2, band interpolation and Boltzmann transport (10 atoms, 10 bands, 5,046 irreducible k-points): 2.7 min on 32 vCPUs (AMD EPYC).", "Together these used 3.1 vCPU-hours."]}}